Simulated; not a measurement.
{"formula": "LiHgPdF6", "space_group": "P4_2nm", "property": "electric field gradients and quadrupole couplings", "method": {"name": "r²SCAN", "program": "dft", "known_error": "These runs use the DFT code's usual PAW data, as the ground state did."}, "notes": ["The gradients are for atoms at rest. Vzz is the tensor's principal value of largest size. A coupling is the size of eQVzz/h, for the isotope's tabulated quadrupole moment Q (Stone, IAEA, INDC(NDS)-0833, 2021). A site's number counts its element's sites in the structure's order.", "Spin–orbit coupling is left out, which can move the gradients at and beside Hg. In our tests it moved some heavy elements' by next to nothing, and Bi's in Bi₂Se₃ by over half.", "We haven't compared a gradient at Hg with measurement, so the known error doesn't cover it.", "The gradients are those of the magnetic state, whose order, uneven filling of the orbitals or slight distortion can give a site a gradient or an asymmetry that the structure's symmetry forbids. Where it makes a site's atoms differ, the largest is given. An NQR line leaves out the hyperfine field of that order, which would split it.", "The remaining notes are on the crystal's structure and ground state.", "r²SCAN can choose the wrong magnetic order, or give one to a crystal that really has none."], "caution": "Some of these results are doubtful; see the notes after them.", "values": {"sites": {"Li": {"Vzz_1e21_V_per_m2": -0.092, "asymmetry": 0.44, "isotope": "7Li", "quadrupole_coupling_size_MHz": 0.089, "highest_NQR_line_MHz": 0.046}, "Hg": {"Vzz_1e21_V_per_m2": -16.1, "asymmetry": 0.88, "Vzz_axis": "at right angles to c (towards a neighbouring F)", "isotope": "201Hg", "quadrupole_coupling_size_MHz": 151, "highest_NQR_line_MHz": 84.7}, "Pd": {"Vzz_1e21_V_per_m2": null}, "F1": {"Vzz_1e21_V_per_m2": 11.5, "asymmetry": 0.76}, "F2": {"Vzz_1e21_V_per_m2": 10.9, "asymmetry": 0.98}, "F3": {"Vzz_1e21_V_per_m2": 19.3, "asymmetry": 0.35}}}, "structure": {"cell": {"a": 4.823, "c": 10.252}, "sites": [["Li", "2a", 0, 0, 0], ["Hg", "2a", 0, 0, 0.3434], ["Pd", "2a", 0, 0, 0.6701], ["F", "4c", 0.1808, 0.1808, 0.8367], ["F", "4c", 0.2088, 0.2088, 0.5228], ["F", "4c", 0.2171, 0.2171, 0.1638]], "relaxed_in": "r²SCAN", "starting_structure": "a calculated one from the Alexandria database"}, "ground_state": {"method": "r²SCAN", "program": "dft", "energy_above_hull_meV_per_atom": 56, "magnetic_order": "ferromagnetic", "kind_of_order_is_decided_in_this_method": false}, "notes_on_the_results": {"notes": ["In 10²¹ V/m², Vzz comes out as +15.5 (asymmetry 0.41) at Pd. That isn't given as a value, since it's what is left of large parts that cancel, on which our codes have disagreed.", "Where the asymmetry is near 1, Vzz's sign and axis say little.", "The remaining notes are on the crystal's structure and ground state.", "The magnetic order is undecided, since the lowest states are too close to rank with confidence.", "Without a U, the gap in r²SCAN of a compound with moments on an open d shell can be several times too narrow."]}, "run_times": {"this_property": ["r²SCAN single point with electric field gradients (18 atoms, 196 k-points, spin-polarised): 54 s on 4 vCPUs (Intel Xeon)."]}}